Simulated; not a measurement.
{"formula": "Fe3InSnS2", "space_group": "R-3m", "property": "relaxed structure and formation energy", "method": {"name": "r²SCAN", "program": "dft", "known_error": "On magnetic metals in our tests, it missed measured formation enthalpies by 0.08 eV per atom and volumes by 2% on average. Its competing phases and elements may have used any of our builds. Put on one zero, their energies agreed within 0.13 meV per atom in nine of ten, but about one magnetic run in fifty ended in another state."}, "notes": ["A learned potential took the relaxation's first steps, and DFT finished it. No distortion of lower symmetry was looked for, except any that an order of spins or orbitals brings, so the crystal may be unstable against one.", "The values with spin–orbit coupling rest on a further run, with no atom moved and the spins started along c. All the others leave it out.", "The hull is built from a list of measured and predicted phases of these elements, in the same method. Most of those were relaxed by a learned potential and then loosely by DFT, which in a few left the potential's cell as it was.", "In our tests the cohesive energies of 22 transition metals missed by 0.4 eV per atom on average, and a compound carries its elements' errors in proportion.", "The states at the Fermi level are averaged over about 0.1 eV.", "Our list of phases has no other structure of this formula, so none was compared.", "r²SCAN can give a metal moments that are too large, or that the real one lacks, and can choose the wrong order.", "r²SCAN puts the magnetic metals Cr, Fe and Co too low in energy beside many of their compounds, so this crystal's energy above the hull may be too high."], "values": {"formation_energy_eV_per_atom": -0.243, "energy_above_hull_meV_per_atom": 126, "cohesive_energy_eV_per_atom": 3.89, "band_gap_eV": 0.0, "states_at_fermi_level_per_eV_per_atom": 0.34, "unenhanced_sommerfeld_coefficient_mJ_per_K2_per_mol_of_atoms": 0.79, "density_g_per_cm3": 6.51, "volume_Å3_per_atom": 16.95, "magnetic_order": "ferromagnetic", "kind_of_order_is_decided_in_this_method": true, "net_moment_μB_per_formula_unit": 6.99, "formation_energy_with_spin_orbit_eV_per_atom": -0.242, "band_gap_with_spin_orbit_eV": 0.0, "states_at_fermi_level_with_spin_orbit_per_eV_per_atom": 0.32, "dimensions_of_bonding": 3, "is_polar": false, "nearest_neighbours_Å": {"Fe–S": 2.24, "Fe–Sn": 2.72, "Fe–In": 2.8}, "neighbours": {"Fe": "2 S at 2.24 Å (180° apart), 4 Fe at 2.72 Å, 2 Sn at 2.72 Å and 2 In at 2.80 Å", "In": "6 Fe at 2.80 Å and 6 S at 3.22 Å", "Sn": "6 Fe at 2.72 Å and 2 S at 3.03 Å [6 more S at 3.52 Å]", "S": "3 Fe at 2.24 Å, 1 Sn at 3.03 Å and 3 In at 3.22 Å"}, "shortest_distances_of_other_pairs_Å": {"In–Sn": 3.9}, "lowest_mixture_of_other_formulas": [{"formula": "In4SnS4", "space_group": "Pa-3", "share_of_atoms": 0.321, "formation_energy_eV_per_atom": -0.658, "structure_is_from": "the Materials Project"}, {"formula": "FeS", "space_group": "P4/nmm", "share_of_atoms": 0.286, "formation_energy_eV_per_atom": -0.55, "structure_is_from": "the Materials Project"}, {"formula": "Fe", "share_of_atoms": 0.286}, {"formula": "Sn", "share_of_atoms": 0.107}], "energy_above_that_mixture_meV_per_atom": 126}, "structure": {"cell": {"a": 5.436, "c": 13.907}, "sites": [["Fe", "9d", 0.5, 0, 0.5], ["In", "3a", 0, 0, 0], ["Sn", "3b", 0, 0, 0.5], ["S", "6c", 0, 0, 0.282]], "relaxed_in": "r²SCAN", "before_relaxation": {"source": "a calculated one, made by putting other elements into a structure from the Materials Project or the Crystallography Open Database and relaxing it with the learned potential PET-OMat", "space_group": "R-3m", "cell": {"a": 5.318, "c": 13.854}, "sites": [["Fe", "9d", 0.5, 0, 0.5], ["In", "3a", 0, 0, 0], ["Sn", "3b", 0, 0, 0.5], ["S", "6c", 0, 0, 0.2813]]}}, "notes_on_the_results": {"notes": ["Through its 6 S, In shares edges with 6 In. That count leaves out Fe and Sn.", "The formation energy is relative to ferromagnetic bcc Fe, tetragonal In, grey Sn and orthorhombic S₈."]}, "run_times": {"relaxation_and_ground_state": ["r²SCAN single point, 10 runs: from 8 s (7 atoms, 108 k-points, spin-polarised) to 26 s (7 atoms, 9×9×9 k-mesh, spin-polarised) on 4 vCPUs (AMD EPYC), summing to 2.7 min.", "r²SCAN single point, 6 runs (14 atoms, spin-polarised): from 13 s (196 k-points, light settings) to 20 s (256 k-points, light settings) on 16 vCPUs (AMD EPYC), summing to 99 s.", "r²SCAN relaxation, 3 runs (spin-polarised): from 12 s to 18 s (both of those: 7 atoms, 7×7×7 k-mesh, 6 steps) on 16 vCPUs (AMD EPYC), summing to 42 s.", "r²SCAN single point with band energies (7 atoms, 800 k-points, bands at 189 k-points, spin-polarised): 16 s on 16 vCPUs (AMD EPYC).", "r²SCAN single point with density of states (7 atoms, 196 k-points, 1,568-point k-mesh for the density of states, spin-polarised): 13 s on 16 vCPUs (AMD EPYC).", "r²SCAN+SOC single point with density of states (7 atoms, 196 k-points, 1,568-point k-mesh for the density of states): 21 s on 16 vCPUs (AMD EPYC).", "Together these used 62 vCPU-minutes."]}}